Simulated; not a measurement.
{"formula": "MgTiO3", "space_group": "R-3", "property": "the electronic and static permittivities, Born charges and optical vibrations at Γ", "method": {"name": "the dielectric response, starting from the crystal as relaxed in r²SCAN0", "program": "our DFT code", "run_in": "r²SCAN0", "as_run": ["Our DFT code calculated the response to a field and the vibrations at Γ by perturbation theory in r²SCAN0, for the relaxed crystal. The force constants come from a coarser k-mesh than usual, and are corrected by the change that r²SCAN shows between the two."], "by_quantity": ["birefringence: r²SCAN0, of the electrons alone, at long wavelengths; in size", "refractive index: r²SCAN0, of the electrons alone, at long wavelengths"], "in_general": "Perturbation theory gives the electronic permittivity and, except in most magnets, the Born charges. Where it can't take the ground state's functional, another stands in. Harmonic vibrations give the ions' part. Against measurements, r²SCAN's electronic permittivity was typically 5% off (HSE06's 2%), at worst 31% high or 66% low, and the top frequency 3%. Across 120 crystals, r²SCAN's static permittivity was typically 4% off below 20, and 21% above. Our DFT code gives the electrons' response and force constants. A repeat uses VASP. Our own scripts take slopes where runs give only forces or Berry phases, impose symmetry and sum rules, find the modes, and apply Gonze and Lee's formulas."}, "notes": ["Our DFT code calculated the response to a field and the vibrations at Γ by perturbation theory in r²SCAN0, for the relaxed crystal. The force constants come from a coarser k-mesh than usual, and are corrected by the change that r²SCAN shows between the two."], "structure": {"cell": {"a": 5.021, "c": 13.786}, "sites": [["Mg", "6c", 0, 0, 0.1451], ["Ti", "6c", 0, 0, 0.3553], ["O", "18f", 0.0178, 0.3722, 0.9203]], "relaxed_in": "r²SCAN0", "starting_structure": "a measured one from the Crystallography Open Database"}, "values": {"electronic_permittivity": 3.92, "static_permittivity": 16.7, "refractive_index": 1.979, "birefringence": 0.217, "lowest_optical_vibration_at_Γ_in_cm⁻¹": 234, "highest_vibration_at_Γ_without_the_longitudinal_shift_in_cm⁻¹": 744, "highest_vibration_at_Γ_with_the_longitudinal_shift_in_cm⁻¹": 854}, "notes_on_the_results": {"notes": ["Electronic permittivity ε∞, with the ions held: 4.20 in the plane of a and b and 3.35 along c, with a mean of 3.92. Well below the gap and above the vibrations, the mean gives a refractive index of 1.979, and the birefringence is 0.217, with the lower index for a field along c.", "Born charges in e, as means over directions: Mg +2.36 (principal values +2.23, +2.23 and +2.63), Ti +4.70 (principal values +3.12, +5.48 and +5.48), O −2.35 (principal values −3.53, −2.19 and −1.34).", "Static permittivity, with the ions free and the cell held: 19.5 in the plane of a and b and 11.2 along c, with a mean of 16.7. Of the 12.8 that the ions add to the mean, 4.74 comes from the vibration at 337 cm⁻¹ (kinetic energy 51% Mg and 42% O), 2.76 from that at 285 cm⁻¹ (37% O, 36% Ti and 26% Mg) and 1.92 from that at 319 cm⁻¹ (55% O and 43% Mg). The polar vibrations' mean frequency, weighted by what each adds and taken over inverse squares, is 344 cm⁻¹.", "Optical vibrations at Γ, without the longitudinal shift, run from 234 to 744 cm⁻¹, and number 27. The lowest one's kinetic energy is 76% Ti and 22% Mg, and the highest one's 99% O. With the field that a long polar wave brings, the highest frequency in any direction is 854 cm⁻¹, and that vibration's kinetic energy is 66% O and 28% Ti."]}, "run_times": {"this_calculation": ["Our DFT code, r²SCAN0 DFPT Γ-point phonons with their ground state (10 atoms, 4×4×4 k-mesh): 13 min on 16 vCPUs (Intel Xeon).", "Our DFT code, r²SCAN DFPT Γ-point phonons with their ground state, 2 runs (10 atoms): 90 s (98 k-points) and 1.7 min (4×4×4 k-mesh) on 16 vCPUs (Intel Xeon).", "Our DFT code, r²SCAN0 single point (10 atoms, 3×3×3 k-mesh): 7 s on 16 vCPUs (Intel Xeon).", "Our DFT code, r²SCAN0 DFPT permittivity and Born charges with their ground state (10 atoms, 3×3×3 k-mesh): 71 s on 16 vCPUs (Intel Xeon).", "Together these used 4.6 vCPU-hours."]}}